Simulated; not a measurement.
{"material": "amorphous Ge₆Te₇₈Se₁₆", "family": "selector and phase-change alloys", "design": {"base": "Te", "second": "Se", "second_percent": 16, "third": "Ge", "third_percent": 6, "fourth": null, "fourth_percent": 0}, "nominal_atomic_percent": {"Ge": 6.0, "Se": 16.0, "Te": 78.0}, "method": "One cell of this glass. A learned potential (a NEP) made a melt of about 100 atoms at 1400 K. The DFT code then cooled it on r²SCAN+rVV10's own forces, from 1200 to 300 K at 14 K/ps under 0.3 GPa, at Γ, with large-core PAW datasets, a cutoff of 300 eV, a smearing of 0.15 eV, steps of 10 fs and a loose convergence of the electrons. It then relaxed the atoms and the volume at 0 K, with its usual datasets. One cell's values scatter about the glass's. The load was chosen to bring six trial glasses near their measured densities when a learned potential cooled them. So fast a quench leaves more disorder than a real glass has, and the composition may really crystallise or unmix. The DFT code calculated the cells in r²SCAN+rVV10 at Γ, without spin. A cell counts as relaxed if no force is over 0.15 eV/Å. A learned potential proposes how the ions follow a strain or a field, and directions in which it slides are pinned. That can leave one cell's modulus a fifth too high. The moduli are Voigt's averages, an upper bound. Neighbours are counted within 0.4 Å of the sum of their covalent radii but not across four-membered rings, and their means are over the atoms. The mean bond length averages each kind of bond's median. The formation energy is from the elements' crystals, in the same build and at the same cutoff but on their own k-meshes, with no correction. The electrons' responses are plain r²SCAN's. ε∞ and the Born charges are by perturbation theory, on a shifted 2×2×2 mesh. The spectrum is the DFT code's, of independent electrons on a 2×2×2 mesh, with the empty bands raised by HSE06's shift. Tauc's line is fitted where α is 100,000 to 400,000 per cm. The index is at 1550 nm, from that spectrum alone. The index leaves out the defects' absorption, below the Tauc gap or under 0.25 eV in r²SCAN. From that cut up to the foot of the range of Tauc's fit, or to 0.2 eV above the cut if that is higher, ε₂ is capped by a curve of Tauc's form, (1 − cut/E)², which is scaled to meet the spectrum there, so that ε₂ falls to zero with no step. That shape is a choice. The cut, and the share of ε₂ that the cap keeps, are the whole glass's. A nearly gapless cell's index can be a fifth from the others'. In plain r²SCAN this cell's gap is 0.27 eV at Γ, but it has none on the spectrum's mesh, so a gap at Γ overstates its band gap.", "check_against_measurements": "None of these values has been checked against measurements.", "atoms_in_the_cell": {"Ge": 6, "Se": 16, "Te": 78}, "density_g_per_cm3": 5.397, "youngs_modulus_gpa": null, "mean_coordination": 2.24, "mean_bond_length_angstrom": 2.7, "formation_energy_ev_per_atom": 0.072, "refractive_index": 4.368, "tauc_gap_ev": 0.617, "bulk_modulus_gpa": null, "shear_modulus_gpa": null, "hse06_gap_between_levels_at_gamma_ev": 0.437, "failures": ["It gave no response to a field. Its gap in r²SCAN is under 0.25 eV, at Γ or on a 2×2×2 mesh, which is too narrow for a response to a field."], "structure_relaxed_by_dft": {"cubic_cell_side_angstrom": 15.305, "positions_angstrom": {"Ge": [[13.343, 2.418, 3.776], [3.022, 14.15, 14.683], [4.909, 7.624, 9.045], [10.686, 1.024, 13.47], [8.296, 8.195, 9.491], [13.584, 13.672, 5.71]], "Se": [[2.905, 11.136, 9.55], [13.491, 13.436, 8.097], [8.883, 8.034, 11.807], [8.183, 9.862, 4.803], [0.76, 3.865, 1.191], [14.778, 3.841, 5.025], [12.106, 3.659, 2.113], [6.169, 12.267, 12.804], [6.904, 6.312, 8.975], [2.92, 0.417, 1.199], [4.22, 11.273, 3.245], [11.566, 14.416, 4.722], [3.257, 6.119, 8.302], [8.35, 0.661, 13.824], [0.55, 7.715, 0.097], [11.509, 14.864, 11.746]], "Te": [[1.4, 2.939, 10.061], [12.051, 4.738, 6.419], [11.669, 5.93, 3.26], [12.674, 12.579, 14.742], [0.561, 14.6, 8.354], [8.743, 10.026, 14.379], [11.368, 11.228, 2.353], [4.697, 9.199, 0.054], [14.651, 0.482, 2.679], [14.033, 10.331, 13.702], [11.382, 7.354, 11.355], [6.058, 12.992, 3.222], [5.569, 1.678, 11.623], [5.127, 7.959, 3.98], [3.64, 6.591, 15.048], [14.543, 9.593, 10.436], [8.971, 0.222, 2.226], [9.571, 14.764, 8.592], [8.748, 4.33, 12.197], [15.067, 7.682, 6.681], [14.93, 14.875, 12.394], [11.329, 3.436, 12.703], [2.614, 7.901, 5.573], [7.538, 12.262, 5.451], [5.923, 5.625, 5.147], [1.935, 3.621, 4.106], [8.779, 11.515, 1.411], [2.801, 10.494, 13.768], [10.482, 12.417, 7.418], [1.553, 11.901, 3.973], [14.52, 1.712, 8.85], [13.934, 5.818, 9.708], [2.355, 15.181, 12.371], [10.664, 12.694, 12.866], [10.738, 9.851, 4.797], [8.27, 2.285, 0.472], [12.072, 0.485, 0.344], [0.345, 15.197, 5.242], [14.099, 7.514, 3.658], [1.31, 7.705, 9.464], [2.465, 7.08, 12.087], [4.415, 2.252, 0.193], [5.999, 5.294, 14.156], [13.991, 11.311, 4.631], [14.247, 10.206, 7.47], [9.553, 7.618, 0.193], [2.034, 11.818, 7.135], [14.155, 1.585, 14.129], [9.407, 5.455, 6.905], [5.069, 3.941, 2.941], [10.797, 10.716, 9.594], [10.419, 8.321, 7.994], [7.75, 2.613, 10.247], [7.002, 0.003, 7.632], [7.099, 10.498, 9.394], [5.625, 13.616, 9.374], [0.949, 11.763, 11.04], [4.059, 13.665, 6.485], [7.721, 13.712, 11.306], [1.618, 9.161, 3.32], [14.575, 5.515, 15.3], [7.257, 6.517, 1.223], [2.939, 3.234, 6.634], [2.346, 3.686, 14.258], [15.151, 4.454, 11.807], [1.458, 12.209, 0.138], [8.418, 1.664, 4.502], [5.237, 9.702, 7.529], [11.661, 1.553, 5.633], [8.69, 5.925, 4.167], [3.538, 0.719, 7.907], [5.576, 13.643, 14.851], [11.779, 4.0, 9.166], [4.726, 8.617, 11.504], [5.636, 1.593, 4.224], [12.375, 8.034, 13.804], [4.213, 4.111, 11.78], [13.921, 9.133, 1.261]]}}, "notes_on_the_results": {"why_null": "Values of youngs_modulus_gpa, bulk_modulus_gpa and shear_modulus_gpa that aren't known to be sound are left out."}, "run_times": ["melt and quench on a learned NEP in LAMMPS, and an anneal on PET-MAD-S 1.6, of which only 4 hot melts are used here, 6 runs (100 atoms): 830 to 1,167 s each on 4 vCPUs (AMD EPYC).", "r²SCAN+rVV10 dynamics in the DFT code, for one of a quench's four stages, 16 runs (100 atoms): 179 to 266 s each on one H100.", "r²SCAN+rVV10 relaxation, 4 runs (100 atoms): 262 to 588 s each on 8 vCPUs (AMD EPYC).", "r²SCAN optical spectrum and HSE06 levels in the DFT code, 4 runs (100 atoms): 139 to 535 s each on 16 vCPUs (AMD EPYC, Intel Xeon).", "r²SCAN+rVV10 elastic constants in the DFT code, with the ions' moves proposed by the learned potential PET-MAD-S 1.6, 4 runs (100 atoms): 207 to 589 s each on 16 vCPUs (AMD EPYC, Intel Xeon).", "r²SCAN response to a field in the DFT code, 3 runs (100 atoms): 24 to 43 s each on one H100.", "r²SCAN+rVV10 force constants in the DFT code, along moves proposed by the learned potential PET-MAD-S 1.6, 3 runs (100 atoms): 135 to 188 s each on 16 vCPUs (AMD EPYC)."]}